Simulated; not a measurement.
{"formula": "ScMg2Al", "space_group": "Cmcm", "property": "electric field gradients and quadrupole couplings", "method": {"name": "r²SCAN", "program": "dft", "known_error": "In our tests on 74 crystals, 83 quadrupole couplings of various elements lay typically 10% from the measured ones, and within 25% four times in five, though small ones can be far off."}, "notes": ["The gradients are for atoms at rest. Vzz is the tensor's principal value of largest size. A coupling is the size of eQVzz/h, for the isotope's tabulated quadrupole moment Q (Stone, IAEA, INDC(NDS)-0833, 2021)."], "caution": "Some of these results are doubtful; see the notes after them.", "values": {"sites": {"Sc": {"Vzz_1e21_V_per_m2": -1.29, "asymmetry": 0.47, "isotope": "45Sc", "quadrupole_coupling_size_MHz": 6.85, "highest_NQR_line_MHz": 1.44}, "Mg": {"Vzz_1e21_V_per_m2": 0.81, "asymmetry": 0.48, "isotope": "25Mg", "quadrupole_coupling_size_MHz": 3.89, "highest_NQR_line_MHz": 1.12}, "Al": {"Vzz_1e21_V_per_m2": 1.51, "asymmetry": 0.33, "Vzz_axis": "along b", "isotope": "27Al", "quadrupole_coupling_size_MHz": 5.34, "highest_NQR_line_MHz": 1.57}}}, "structure": {"cell": {"a": 6.061, "b": 11.093, "c": 4.861}, "sites": [["Sc", "4c", 0, 0.1788, 0.25], ["Mg", "8g", 0.2487, 0.4219, 0.25], ["Al", "4c", 0, 0.6695, 0.25]], "relaxed_in": "r²SCAN", "starting_structure": "a calculated one from the Open Quantum Materials Database"}, "ground_state": {"method": "r²SCAN", "program": "dft", "energy_above_hull_meV_per_atom": 41, "magnetic_order": "none"}, "notes_on_the_results": {"notes": ["By Löwdin's projections, Al's p orbital along the axis of Vzz holds 1.08 electrons, and the two across it 1.14 each on average. These counts move charge from anions to cations, so they compare only between sites with like neighbours, and to about 0.03 electron. In our tests an imbalance of under 0.2 electron followed the gradient poorly.", "At Sc and Mg, a coarser mesh of k-points may change the gradient by up to a quarter, or by 0.04 × 10²¹ V/m² where it is small."]}, "run_times": {"this_property": ["r²SCAN single point with electric field gradients, 2 runs (8 atoms): 7 s (1,152 k-points) and 11 s (2,400 k-points) on 16 vCPUs (AMD EPYC).", "r²SCAN single point (8 atoms, 576 k-points): 20 s on 4 vCPUs (AMD EPYC).", "Together these used 6.1 vCPU-minutes."]}}